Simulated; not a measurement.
{"formula": "MoPt14Zn", "space_group": "P4/mmm", "property": "electric field gradients and quadrupole couplings", "method": {"name": "r²SCAN", "program": "dft", "known_error": "In our tests on 74 crystals, 83 quadrupole couplings of various elements lay typically 10% from the measured ones, and within 25% four times in five, though small ones can be far off."}, "notes": ["Spin–orbit coupling is left out, which can move the gradients at and beside Pt. In our tests it moved some heavy elements' by next to nothing, and Bi's in Bi₂Se₃ by over half."], "caution": "Some of these results are doubtful; see the notes after them.", "values": {"sites": null}, "structure": {"cell": {"a": 5.532, "c": 7.913}, "sites": [["Mo", "1a", 0, 0, 0], ["Pt", "1b", 0, 0, 0.5], ["Pt", "1d", 0.5, 0.5, 0.5], ["Pt", "2e", 0, 0.5, 0.5], ["Pt", "2f", 0, 0.5, 0], ["Pt", "8r", 0.2488, 0.2488, 0.2425], ["Zn", "1c", 0.5, 0.5, 0]], "relaxed_in": "r²SCAN", "starting_structure": "a calculated one from the Alexandria database"}, "ground_state": {"method": "r²SCAN", "program": "dft", "energy_above_hull_meV_per_atom": 20, "magnetic_order": "none"}, "notes_on_the_results": {"notes": ["The gradients are for atoms at rest. Vzz is the tensor's principal value of largest size, in 10²¹ V/m², and η its asymmetry. A site's number counts its element's sites in the structure's order. None is given as a value, since a gradient at Pt didn't settle.", "The gradient at Pt1 didn't settle, since its Vzz of about +0.73 changes by 0.41 on a coarser mesh of k-points.", "At Pt2, Vzz = −4.45 along c and η = 0. A coarser mesh of k-points changes it by 15%.", "At Pt3, Vzz = +2.88 along c and η = 0.52. A coarser mesh of k-points changes it by 22%.", "At Pt4, Vzz = −8.32 along c and η = 0.55.", "At Pt5, Vzz = +4.41 along its bonds to Mo and Pt and η = 0.04.", "By Löwdin's projections, Pt2's d orbitals hold 9.02 electrons, and dxy + dx²−y² − (dxz + dyz)/2 − dz² is −0.12, with z along the axis of Vzz; Pt4's d orbitals hold 8.95 electrons, and dxy + dx²−y² − (dxz + dyz)/2 − dz² is +0.05, with z along the axis of Vzz; Pt5's d orbitals hold 8.96 electrons, and dxy + dx²−y² − (dxz + dyz)/2 − dz² is +0.07, with z along the axis of Vzz. These counts move charge from anions to cations, so they compare only between sites with like neighbours, and to about 0.03 electron. A positive imbalance makes Vzz more positive, but uneven p orbitals, which aren't counted, often outweigh it.", "Vzz at other sites: Mo −0.71, Zn −1.05.", "At another element's site that isn't called unsure, a coarser mesh of k-points may change the gradient by up to a quarter, or by 0.04 × 10²¹ V/m² where it is small."]}, "run_times": {"this_property": ["r²SCAN single point with electric field gradients (16 atoms, 768 k-points, 800 eV cutoff): 90 s on 16 vCPUs (Intel Xeon).", "r²SCAN single point with electric field gradients (16 atoms, 392 k-points, 800 eV cutoff): 3.9 min on 4 vCPUs (Intel Xeon).", "r²SCAN single point (16 atoms, 864 k-points): 43 s on 16 vCPUs (Intel Xeon).", "Together these used 51 vCPU-minutes."]}}